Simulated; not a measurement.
{"formula": "C2H4CdCl2N4", "space_group": "P2_1/c", "property": "refractive index and optical absorption", "method": {"name": "r²SCAN+rVV10 by independent particles, moved to HSE06's gap, without excitons, local fields, phonons or spin–orbit coupling", "program": "dft", "known_error": "In our tests on 54 crystals with direct gaps over 1.2 eV, it missed the refractive index measured below the gap by 3% on average, while Abbe numbers were about a quarter too high, and absorption near the edge was often only half the measured."}, "notes": ["Local fields, which are strong in a molecule or a molecular ion, would lower the index most along its bonds, and can halve the birefringence.", "The onsets rest on HSE06's gap, which is too narrow in such halides, and leave out excitons, which lower a real edge and so take back part of that error. In our tests on five, that gap lay from 1.5 eV under the measured edge of absorption to 0.3 above it.", "Coordinates of k are in the reciprocal axes of the conventional cell.", "The remaining notes are on the crystal's structure and ground state.", "The gap in r²SCAN+rVV10 is typically 20 to 30% too narrow, by our tests."], "values": {"refractive_index_at_long_wavelengths": 1.79, "electronic_permittivity": 3.22, "refractive_index_at_589_nm": 1.82, "refractive_index_at_589_nm_by_polarisation": {"perpendicular to the bc plane": 1.68, "along b": 1.78, "along c": 1.99}, "birefringence_at_long_wavelengths": 0.29, "birefringence_at_589_nm": 0.312, "abbe_number": 37, "onset_of_direct_absorption_at_1_per_μm_eV": 5.74, "onset_above_band_gap_eV": 0.07, "onset_of_direct_absorption_at_10_per_μm_eV": 5.92, "direct_absorption_at_589_nm_per_μm": 0, "efficiency_of_an_ideal_solar_cell_0.5_μm_thick_by_direct_absorption_percent": 0.0}, "structure": {"cell": {"a": 6.73, "b": 8.959, "c": 11.732, "beta": 116.37}, "sites": [["Cd", "4e", 0.2269, 0.0971, 0.4736], ["C", "4e", 0.222, 0.1806, 0.1919], ["C", "4e", 0.2489, 0.031, 0.0422], ["N", "4e", 0.215, 0.1681, 0.0803], ["N", "4e", 0.2266, 0.0174, 0.9247], ["N", "4e", 0.2241, 0.1994, 0.291], ["N", "4e", 0.299, 0.5881, 0.6168], ["H", "4e", 0.2002, 0.1073, 0.8674], ["H", "4e", 0.2549, 0.5822, 0.3936], ["H", "4e", 0.3113, 0.5843, 0.7062], ["H", "4e", 0.3127, 0.6897, 0.5832], ["Cl", "4e", 0.199, 0.5568, 0.1525], ["Cl", "4e", 0.3442, 0.6564, 0.9037]], "relaxed_in": "r²SCAN+rVV10", "starting_structure": "a measured one from the Crystallography Open Database"}, "ground_state": {"method": "r²SCAN+rVV10", "program": "dft", "energy_above_hull_meV_per_atom": 83, "magnetic_order": "none"}, "notes_on_the_results": {"notes": ["Every transition is moved up by 0.93 eV, which makes the least direct gap 5.72 eV, as in HSE06. The band gap in HSE06 is 5.68 eV, and without phonons nothing is absorbed between the two.", "The transition across r²SCAN+rVV10's least direct gap, at a point near k = (0, 0.22, 0), is weak: its Kane energy 2|p|²/m is 0.09 eV, as a mean over polarisations. That is summed over the 2 transitions within about 0.03 eV of the lowest. The first transition at that point whose mean Kane energy is 1 eV or more lies 0.24 eV higher.", "Some polarisation reaches 1 per μm at 5.73 eV, and at 5.82 eV all of them do, a spread of 0.09 eV. The first polarisation lies at 25° from a and the last at 56° from c, 85° apart.", "Up to 13 eV, the mean ε₂, smoothed by 0.1 eV, has peaks of 3.9 at 6.5 eV, 3.7 at 6.9 eV, 3.3 at 9.8 eV and 2.9 at 12.3 eV."]}, "run_times": {"this_property": ["HSE06 single point with band energies (52 atoms, 12 k-points, bands at 10 k-points): 75 s on 16 vCPUs (Intel Xeon).", "r²SCAN+rVV10 single point with independent-particle optics (52 atoms, 36 k-points, 18-point k-mesh for the optics, 274 bands, k·p interpolation between the k-points): 50 s on 16 vCPUs (AMD EPYC).", "r²SCAN+rVV10 single point with independent-particle optics (52 atoms, 36 k-points, 1 k-point for the optics, 92 empty bands): 33 s on 16 vCPUs (AMD EPYC).", "Together these used 42 vCPU-minutes."]}}